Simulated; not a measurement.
{"step": "Si–H → H in one of that atom's back bonds, in a cell of charge +1", "site": "a dangling bond on Si, backed by three Si", "place": "0.8 Å into the Si₀.₇₅Ge₀.₂₅ from interface 2, strained Si₀.₇₅Ge₀.₂₅(001) under SiO₂", "stack": "SiO₂ on strained Si₀.₇₅Ge₀.₂₅(001)", "series": ["H that leaves one passivated site, to end in a back bond (at H110, a dangling bond on Si, backed by three Si) in a stack of SiO₂ on strained Si₀.₇₅Ge₀.₂₅(001), by the charge", "the step X–H → H in one of that atom's back bonds, in a cell of charge +1 (X is the site's own atom), at the dangling bonds in a stack of SiO₂ on strained Si₀.₇₅Ge₀.₂₅(001)"], "model": "The clean cell has 208 atoms and is 10.9 × 10.9 Å in the plane. It repeats 18 Å of Si₀.₇₅Ge₀.₂₅ and 12 Å of amorphous SiO₂, with no vacuum. In the plane the Si₀.₇₅Ge₀.₂₅ has r²SCAN's lattice constant of Si (a = 5.444 Å). The alloy is ordered, but its atoms that bond to the film's anions are all Si, and so are those that bear H. Its band edges are those of a 16-atom cell of another order, which in r²SCAN lay within 0.06 eV (about 10% of the gap) of the mean of six random 64-atom ones. The film is one small, fully bonded network of about 2.2 g/cm³, which stands in for the glass. The channel's atoms with one, two and three bonds to O number 2, 5 and 2 at interface 1, and 2, 5 and 0 at interface 2. The cell has the bonds of a model of SiO₂ on Si(001). That is one of 48 networks that were annealed by switching bonds under a model of springs, with six H atoms on chosen sorts of site. The learned potential PET-MAD relaxed the lowest, and r²SCAN chose among eight for a low energy, a clean gap, a small field in the channel and a usual density. The cell was aged until 47 anneals and pushes with PET-MAD proposed nothing that r²SCAN put 0.01 eV lower. r²SCAN then relaxed its atoms and its period. A real interface has many local structures, and this is only one. The disorder of so small a cell leaves a built-in field of about 0.5 V/nm in the film, in HSE06, which shifts its levels with depth. The alloy's order has two planes of pure Si and two of half Ge in turn, which a trend with depth will follow. The three planes beside interface 2 have no Ge.", "method": "Plane-wave PAW DFT in our DFT code, with waves that fade out about a cutoff of 510 eV and end at 561, the one k-point (¼, ¼, ¼) and 0.01 eV of Gaussian smearing. A model of springs sketched routes for this step, with its possible partners and the sides from which they meet. PET-MAD and another learned potential followed those, and proposed 4 routes. The meta-GGA r²SCAN took a single point at each one's top, and relaxed the ends of each, with all atoms free in a fixed lattice. It ran a climbing-image nudged elastic band of five inner images on 1 of them. The screened hybrid HSE06 then relaxed that route's ends and band again. The values in the double range-separated hybrid HISS are single points on HSE06's structures. A charge's periodic images are removed by this study's own solution of Komsa and Pasquarello's model for layered dielectrics. A band edge is the bulk's in the same functional, lined up by the potential in its layer. Every functional's start, top and end were solved with a search for lower electronic states. This is one step at one site of one model, and another mechanism can be lower. The energies have no vibrations, tunnelling or temperature.", "known_errors": "Against 10 measured activation energies of H₂'s reaction with dangling bonds and of the H's loss, with zero-point terms, HSE06 was 0.35 eV off on average (16% of their size). That missed our marks, but beat predicting no change between like cases. The others' mean misses were: HISS 0.36 eV (17%), r²SCAN 0.39 eV (18%). At the Si and Ge of a channel, its barriers counted from H₂ in the gas were on average 0.33 eV too low (21%), and its energies to free an H atom 0.48 eV too high (18%). Some of the measured barriers count from H₂ dissolved in the oxide, which could move that first error by 0.1 eV (6%) either way. Those are all in Si, SiGe, SiC or SiO₂, and no other material's, passivant's or step's energy was checked. In 162 cases drawn at random, a wider search from another seed found a top over 0.1 eV lower in r²SCAN for 11, by up to 1.05 eV (65% of its barrier). In 124 cases, VASP's r²SCAN barrier on the same structures differed by 0.01 eV on average (0.9%).", "notes": ["In r²SCAN another route's end, with the products placed otherwise, lies 0.07 eV under this one's, so the barrier from there is that much higher.", "In HSE06, HISS and r²SCAN the start has a hole in the stack's own bands, or on atoms further from the site. Its energy then may depend on this thin cell, so no barrier or reaction energy uses it."], "conventions": "The reaction energy is the end's less the start's. Each is this route's own local minimum, with the reactants or the products side by side, and their lowest form can lie well under it. Atoms keep their numbers in the clean stack, but for added ones and the site's own H, which follow those, and z runs across the layers. Each near atom is given in one periodic image, so a bond may cross the cell's edge. An IAO charge is an atom's charge in our DFT code's intrinsic atomic orbitals. This thin cell's gap is wider than the bulk's, so it can hold a carrier on atoms that it would leave in a thick layer.", "bonds_in_HSE06": {"broken": ["Si7–Si8"], "formed": ["Si8–H209"]}, "reverse_barrier_eV": {"HSE06": 0.25, "HISS": 0.28, "r²SCAN": 0.24}, "eV over the neutral passivated site alone and a hole at the valence edge of Si₀.₇₅Ge₀.₂₅": {"top": {"HSE06": 1.92, "HISS": 1.85, "r²SCAN": 2.05}, "end": {"HSE06": 1.67, "HISS": 1.56, "r²SCAN": 1.81}}, "paths": {"HSE06": {"distance_along_it_angstrom": [0.0, 0.43, 0.87, 1.28, 1.71, 2.16, 2.63], "uncorrected_energy_eV": [0.0, 0.09, 0.45, 1.22, 1.57, 1.42, 1.32], "lengths_angstrom": {"Si7–Si8": [2.42, 2.4, 2.44, 2.72, 3.06, 3.2, 3.32], "Si8–H209": [3.12, 2.91, 2.53, 2.26, 2.06, 1.73, 1.65]}}, "r²SCAN": {"distance_along_it_angstrom": [0.0, 0.38, 0.83, 1.31, 1.72, 2.17, 2.63], "uncorrected_energy_eV": [0.0, 0.06, 0.38, 1.19, 1.71, 1.56, 1.46], "lengths_angstrom": {"Si7–Si8": [2.42, 2.41, 2.42, 2.71, 3.05, 3.21, 3.31], "Si8–H209": [3.12, 2.96, 2.59, 2.24, 2.03, 1.73, 1.64]}}}, "hydrogen's_vibrations_in_r²SCAN": {"moving_atoms_with_all_others_held": ["H209"], "harmonic_modes_per_cm": {"start": [565, 659, 2211], "top": ["613i", 581, 1974], "end": [569, 612, 1716]}, "zero_point_energy_to_add_eV": {"barrier": {"H": -0.055, "D": -0.039}, "reverse_barrier": {"H": -0.021, "D": -0.015}, "reaction_energy": {"H": -0.033, "D": -0.024}}}, "rates": {"about": "Estimates as (kT/h) exp(−barrier/kT), with any zero-point term above, and with no entropy or tunnelling. They are for atoms that already lie as at that end, so the supply of a reactant isn't in them. A barrier under 0.15 eV has none, nor has a path with no top between its ends, or an end that is held or that lies over a dip. The isotope ratio is from the harmonic partition functions of the modes above. An error of 0.1 eV is a factor of 18 at 125 °C, and of 6 at 400 °C.", "reverse at 125 °C": {"log10_per_second": {"HSE06": 10.0, "HISS": 9.6, "r²SCAN": 10.1}, "spread_in_decades": 0.5, "rate_over_that_with_D_for_every_moving_H": 1.4}, "reverse at 400 °C": {"log10_per_second": {"HSE06": 11.4, "HISS": 11.2, "r²SCAN": 11.5}, "spread_in_decades": 0.3, "rate_over_that_with_D_for_every_moving_H": 1.4}}, "electrons_in_HSE06": {"gap of Si₀.₇₅Ge₀.₂₅, eV": 0.91, "start": {"iao_charges": {"H209": -0.06, "Si7": 0.11, "Si8": 0.61}, "hirshfeld_spins": {"Ge25": 0.02, "Si22": 0.02, "Ge31": 0.02, "Ge33": 0.02}}, "top": {"iao_charges": {"H209": -0.04, "Si7": 0.2, "Si8": 0.77}, "hirshfeld_spins": {"Si7": 0.41, "Si8": 0.15}, "localised orbitals over the valence edge of Si₀.₇₅Ge₀.₂₅": [{"eV": -1.18, "spin": "up", "filling": 1.0, "largest_shares": {"Si7": 0.12, "H209": 0.04, "Si8": 0.04, "Si24": 0.02}}, {"eV": 0.03, "spin": "down", "filling": 0.0, "largest_shares": {"Si7": 0.25, "Si8": 0.14, "H209": 0.11}}]}, "end": {"iao_charges": {"H209": -0.16, "Si7": 0.27, "Si8": 0.83}, "hirshfeld_spins": {"Si7": 0.54}, "localised orbitals over the valence edge of Si₀.₇₅Ge₀.₂₅": [{"eV": 0.16, "spin": "down", "filling": 0.0, "largest_shares": {"Si7": 0.36, "H209": 0.08, "Si15": 0.07, "Si16": 0.07}}]}}, "ends_in_HSE06": {"start": [{"atom": "H209", "bonds_angstrom": {"Si7": 1.478}}, {"atom": "Si7", "bonds_angstrom": {"H209": 1.478, "Si15": 2.362, "Si16": 2.375, "Si8": 2.419}, "bond_angles_degrees": [103.8, 107.8, 108.0, 108.1, 113.0, 115.8]}, {"atom": "Si8", "bonds_angstrom": {"O185": 1.657, "Si14": 2.366, "Si11": 2.386, "Si7": 2.419}, "bond_angles_degrees": [105.1, 105.2, 105.6, 108.1, 112.6, 119.2]}], "end": [{"atom": "H209", "bonds_angstrom": {"Si8": 1.653, "Si7": 1.664}, "bond_angles_degrees": [176.6]}, {"atom": "Si7", "bonds_angstrom": {"H209": 1.664, "Si15": 2.336, "Si16": 2.341}, "bond_angles_degrees": [97.5, 98.1, 114.9]}, {"atom": "Si8", "bonds_angstrom": {"O185": 1.644, "H209": 1.653, "Si14": 2.339, "Si11": 2.358}, "bond_angles_degrees": [94.9, 96.5, 98.9, 111.0, 118.7, 126.2]}]}, "near_atoms_in_HSE06_angstrom": {"start": {"H209": [-0.89, -0.77, -0.63], "Si7": [-0.61, -0.52, 0.81], "Si8": [1.08, 1.21, 0.78], "O185": [1.31, 1.68, -0.79], "Si16": [0.25, -2.38, 2.02], "Si15": [-2.48, 0.3, 1.98], "O146": [1.57, -2.04, -2.27], "O186": [-1.0, -2.7, -2.15], "Si11": [2.91, 0.3, 2.01], "Si14": [0.22, 2.95, 2.13], "O170": [-1.69, 2.12, -2.56], "O175": [-2.83, -2.7, -0.27], "Si129": [2.41, 2.7, -1.42], "Si24": [1.63, -1.09, 3.41], "Si23": [-1.22, 1.65, 3.44], "O155": [-1.39, 3.76, -0.5], "Si128": [-2.58, -2.62, -1.89], "Si116": [0.37, -2.87, -2.99], "O167": [-3.22, -1.23, -2.44], "O159": [-0.66, 0.3, -4.31], "O154": [3.23, 3.16, -0.11], "Si3": [4.48, -0.8, 0.63], "O199": [3.37, 1.89, -2.43], "Si5": [-0.82, 4.55, 0.8], "Si20": [-3.87, -1.12, 3.29], "Si1": [4.1, 4.26, 0.74]}, "top, those over 0.1 Å from the start": {"H209": [0.0, 0.0, 0.0], "Si7": [-0.84, -0.81, 0.98], "Si8": [1.28, 1.4, 0.8], "Si16": [0.28, -2.48, 2.1]}, "end, those over 0.1 Å from the start": {"H209": [0.21, 0.26, 0.77], "Si7": [-0.97, -0.92, 0.83], "Si8": [1.34, 1.46, 0.79], "Si16": [0.24, -2.48, 2.09], "O154": [3.14, 3.13, -0.04], "O199": [3.44, 1.97, -2.44]}}, "other_routes_in_r²SCAN": ["Its end relaxed to the start's bonds, or most of the way.", "Its end relaxed to the start's bonds, or most of the way."], "run_times": ["r²SCAN relaxation in our DFT code (208 atoms): 37 s on 16 vCPUs (AMD EPYC).", "r²SCAN single point with a search for lower states in our DFT code, 4 runs (208 atoms): 97 to 279 s each on 16 vCPUs (AMD EPYC, Intel Xeon).", "sketches of the reaction's routes from a model of springs: 3 s on 2 vCPUs (AMD EPYC).", "searches for saddles and their ends with a learned potential, and not DFT (208 atoms): 5 s on one shared H100.", "r²SCAN single point in our DFT code, 4 runs (208 atoms): 65 to 111 s each on 16 vCPUs (AMD EPYC, AMD EPYC 9755).", "r²SCAN relaxation of a reaction's end in our DFT code, 7 runs (208 atoms): 93 to 318 s each on 16 vCPUs (AMD EPYC, Intel Xeon).", "search of the reaction's routes with the learned potential PET-MAD (208 atoms): 491 s on 16 vCPUs (Intel Xeon).", "r²SCAN elastic band in our DFT code (208 atoms): 1,462 s on 16 vCPUs (AMD EPYC).", "HSE06 relaxation in our DFT code (208 atoms): 221 s on 16 vCPUs (AMD EPYC).", "HSE06 single point with a search for lower states in our DFT code (208 atoms): 34 s on one H100.", "HSE06 relaxation of a reaction's end in our DFT code, 2 runs (208 atoms): 476 to 783 s each on 16 vCPUs (Intel Xeon).", "HSE06 elastic band in our DFT code (208 atoms): 2,902 s on 32 vCPUs (AMD EPYC).", "HSE06 single point with a search for lower states in our DFT code, 3 runs (208 atoms): 384 to 1,092 s each on 32 vCPUs (AMD EPYC, Intel Xeon).", "HISS single point with a search for lower states in our DFT code, 3 runs (208 atoms): 426 to 635 s each on 32 vCPUs (AMD EPYC).", "HISS single point with a search for lower states in our DFT code (208 atoms): 58 s on one H200.", "r²SCAN displacements of hydrogen in our DFT code, 3 runs (208 atoms): 272 to 322 s each on 16 vCPUs (AMD EPYC)."]}